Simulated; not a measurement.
{"formula": "Hf6MnIn2", "space_group": "P-62m", "property": "orbital make-up of the electronic states", "method": {"name": "r²SCAN, with Löwdin's projections of the states", "program": "our DFT code", "known_error": "In our tests on 61 crystals, our DFT code and VASP agreed within 0.05 eV on a centre and 1 point on a share nine times in ten, but another choice of orbitals often changes a share by 10 to 60% of itself, and typically moves a centre by 0.1 eV, or by 0.3 for an early metal's d and 0.7 for a metal's p."}, "notes": ["Our DFT code projects the states on free atoms' orbitals, made orthogonal by Löwdin's method, and our own script averages over energy, so counts and shares are approximate.", "A shell's centre is the mean energy of the middle 80% of its filled states, over all its element's atoms, and its marks are the means around their 10% and 90% points. Its count includes its share of the bonds, so a formally empty shell has one too.", "Energies are from the Fermi level, and states are counted down to −12 eV, or −17 for Hf 5d, In 5s and In 5p. A shell may have gaps between its marks, so its centre is a mean and needn't be a level. Weight in a distant band can pull a mark far out, and the centre too.", "Densities of states are of both spins, and are converged to about 5%, except beside narrow peaks and in dips. Those at the Fermi level are averaged over about 0.1 eV, so beside a steep edge they take in its tail.", "The rest of the states lies in shells that aren't named, such as most elements' outer s, or in no orbital, as between the atoms. Most metals' empty p shells aren't projected on, so their neighbours' counts and shares take in part of that weight.", "These states are calculated without spin–orbit coupling, which would split Hf 5d and In 5p.", "The remaining notes are on the crystal's structure and ground state.", "r²SCAN can give a metal moments that are too large, or that the real one lacks, and can choose the wrong order."], "values": {"filled_shells": {"Hf 5d": {"electrons_per_atom": 3.0, "centre_eV": -1.56, "lower_mark_eV": -4.0, "upper_mark_eV": -0.3}, "Mn 3d": {"electrons_per_atom": 5.8, "centre_eV": -2.3, "lower_mark_eV": -3.2, "upper_mark_eV": -0.7}, "In 5s": {"electrons_per_atom": 1.1, "centre_eV": -5.98, "lower_mark_eV": -7.8, "upper_mark_eV": -2.5}, "In 5p": {"electrons_per_atom": 2.5, "centre_eV": -2.36, "lower_mark_eV": -5.5, "upper_mark_eV": -0.6}}, "states_at_the_fermi_level_per_eV_per_atom": 0.62, "mean_states_per_eV_per_atom_in_ranges_from_the_fermi_level": {"−1.5 to 0 eV": 1.1, "−0.3 to 0 eV": 1.04, "0 to 0.3 eV": 0.46, "0 to 1.5 eV": 0.73}, "shares_at_the_fermi_level_percent": {"Hf 5d": 75, "In 5p": 7, "Mn 3d": 7, "the rest": 10}, "states_at_the_fermi_level_per_eV_per_atom_of_its_element": {"Hf 5d": 0.7, "Mn 3d": 0.41, "In 5s": 0.014, "In 5p": 0.21}}, "structure": {"cell": {"a": 8.083, "c": 3.362}, "sites": [["Hf", "3f", 0.3701, 0, 0], ["Hf", "3g", 0.7474, 0, 0.5], ["Mn", "1a", 0, 0, 0], ["In", "2d", "1/3", "2/3", 0.5]], "relaxed_in": "r²SCAN", "starting_structure": "a calculated one from the Alexandria database"}, "ground_state": {"method": "r²SCAN", "program": "our DFT code", "energy_above_hull_meV_per_atom": 26, "magnetic_order": "antiferromagnetic"}, "notes_on_the_results": {"notes": ["Within 1.5 eV of the Fermi level the density of states, per eV and atom and averaged over about 0.1 eV, is highest (1.42) at −1.05 eV. It stays above half of that from −1.48 to −0.03 eV. Within 1.5 eV of the Fermi level it is lowest (0.47) at +0.10 eV."]}, "run_times": {"this_property": ["Our DFT code, r²SCAN single point with density of states (18 atoms, 6×6×6 k-mesh, 11×11×11 k-mesh for the density of states, spin-polarised): 11 min on 16 vCPUs (AMD EPYC)."]}}